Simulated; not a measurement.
{"formula": "CsKSnS3", "space_group": "C2/m", "property": "Bader charges", "method": {"name": "r²SCAN+rVV10, with Bader's analysis of the density", "program": "our DFT code", "known_error": "In our tests on over 100 crystals, our DFT code's and VASP's mean charges of an element differed by 0.01 e in the median, and by about 0.3 e at most, in perchlorates, where our DFT code's match a calculation with all the electrons."}, "notes": ["Sites are numbered by element in the order of the structure's list, and are given only where an element's atoms differ by 0.05 e or more.", "A Bader charge is not an oxidation state: in a salt it's usually smaller, and in an alloy it also counts how the atoms share the space.", "Our own script averages the atoms' charges, and gives any maximum of the density on a bond between two like atoms of a non-metal or metalloid to those atoms.", "The values leave out spin–orbit coupling.", "The remaining notes are on the crystal's structure and ground state.", "The gap in r²SCAN+rVV10 is typically 20 to 30% too narrow, by our tests."], "values": {"mean_charges_e": {"Cs": 0.82, "K": 0.84, "Sn": 1.55, "S": -1.07}, "charges_of_unlike_sites_e": {"S1": -1.02, "S2": -1.09, "S3": -1.1}, "mean_basin_volumes_Å3": {"Cs": 39.1, "K": 22.5, "Sn": 18.7, "S": 38.0}}, "structure": {"cell": {"a": 13.973, "b": 7.023, "c": 10.034, "beta": 127.78}, "sites": [["Cs", "4i", 0.1901, 0, 0.8191], ["K", "4i", 0.4192, 0, 0.6384], ["Sn", "4i", 0.1317, 0, 0.1997], ["S", "4g", 0, 0.2575, 0], ["S", "4i", 0.1295, 0, 0.4302], ["S", "4i", 0.3195, 0, 0.2527]], "relaxed_in": "r²SCAN+rVV10", "starting_structure": "a calculated one from the Open Quantum Materials Database"}, "ground_state": {"method": "r²SCAN+rVV10", "program": "our DFT code", "energy_above_hull_meV_per_atom": 0, "magnetic_order": "none"}, "notes_on_the_results": {"notes": ["The remaining notes are on the crystal's structure and ground state.", "The crystal's relaxation began in space group P-1 with 12 atoms in the primitive cell, and ended within 0.03 Å of the higher symmetry of space group C2/m."]}, "run_times": {"this_property": ["Our DFT code, r²SCAN+rVV10 single point with Bader charges (12 atoms, 120 k-points): 23 s on 16 vCPUs (Intel Xeon)."]}}